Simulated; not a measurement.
{"material": "Hf₅Si₃ on 6H-SiC(0001)", "family": "contacts to silicon carbide", "design": {"semiconductor": "6H-SiC", "face": "(0001)", "contact": "Hf5Si3"}, "name": "Hf₅Si₃ on 6H-SiC(0001)", "semiconductor": "6H-SiC", "semiconductor_face": "(0001)", "contact": "Hf5Si3", "contact_structure": "Mn₅Si₃ type", "contact_space_group": "P6_3/mcm", "spin": "none, so any magnetic order is left out", "terminating_element": null, "segregated_element": null, "method": "Periodic cells of alternating semiconductor and contact, each with two interfaces and its own orientation of the contact, which takes the strain. The learned potential PET-MAD chose each cell's endings and arrangement. Our DFT code then relaxed all but the semiconductor's middle in r²SCAN (PAW, 480 eV). A barrier joins r²SCAN's Fermi level to the bulk's HSE06 band edges through the electrostatic potential in that middle, with spin–orbit coupling in the valence edge. It is the named face's, and the interface energy is the mean of that face's and the opposite one's. The interface energy is against the bulk semiconductor and the strained contact, whose strain energy is the learned potential's, at the chemical potentials given, which are in the middle of any range that is left free, and against the pure element for any added atoms. That with no reservoir has each cell at the potentials that favour it least, of those that the two crystals allow. A relaxation has settled once its forces are under 0.12 eV/Å and the next step promises under 0.03 eV, or once they are under 0.35 eV/Å and two steps have gained under 0.03 eV.", "check_against_measurements": {"summary": "This method failed its comparison with measurements on such contacts. Against 8 published barriers of cleanly laid or reacted contacts on bare 6H-SiC, it was 0.39 eV off (root mean square), and 0.18 eV too high on average. Seven more, on oxygen-covered 3C-SiC, were 0.71 eV too low. Over all 15, the difference between two contacts was 0.51 eV off, which is worse than the 0.41 eV of predicting none, and had the right sign in only 12 of 23 pairs that differ by 0.2 eV or more. Most compounds, and interface energies, are unchecked. The calculated gaps are 0.11 to 0.14 eV under the measured ones in Hara's thesis (Kyoto University). So these values are this method's, and aren't known to be a real contact's.", "properties": {}}, "notes": ["with one cell, the barrier is that of the arrangement found, and another search could give a different one", "on this polar face the barrier is rough, as the potential's slope in the semiconductor's middle is followed in a straight line to the face", "every interface is clean and at 0 K; the search lets the outer 3 to 4 Å of each crystal mix, which for a reactive metal can take up most or all of the contact, as that may be only 11 Å thick", "the search is short and can miss the lowest arrangement, and the barriers have no image lowering or band bending", "the k-mesh is shifted to leave out the zone's centre, so states at a band's very edge aren't sampled; a negative barrier means that the Fermi level lies in the band, and its size is rough", "VASP supplied the band edges' small steps from the k-mesh to the true extrema, and the spin–orbit shift", "the search could add or remove outer atoms, so the element that meets the contact needn't be the one that usually ends this face"], "electron_barrier_eV": 0.7, "hole_barrier_eV": 2.21, "hse06_band_gap_eV": 2.91, "interface_energy_J_per_m2": 1.74, "interface_energy_with_no_reservoir_J_per_m2": 1.8, "values_are": "means over the cells", "cells_without_a_result": 0, "barrier_standard_error_eV": 0.27, "barrier_standard_error_is": "from the 0.27 eV by which such a contact's cells usually scatter", "chemical_potentials_against_the_elements_eV": {"Si": -0.36, "C": -0.36, "Hf": -1.04}, "cells": [{"contact_face": "(0001)", "contact_strains_percent": [3.6, 3.6], "area_angstrom2": 57.4, "formula": "C63Hf28Si81", "electron_barrier_eV": 0.7, "hole_barrier_eV": 2.21, "interface_energy_J_per_m2": 1.74, "rough_electron_barrier_at_the_opposite_face_eV": 0.58, "k_mesh": [4, 4, 1], "largest_force_eV_per_angstrom": 0.095, "relaxation_settled": true, "thickest_mixed_layer_angstrom": 0.0, "contact_atoms": 46, "contact_atoms_over_3.6_angstrom_from_the_semiconductors": 31, "structure_from_the_learned_potential": {"lattice_angstrom": [[-1.538, 7.993, 0.0], [-6.153, -5.329, 0.0], [-1.53, 0.891, 37.876]], "species": ["Hf", "Hf", "Hf", "Si", "Si", "Si", "Hf", "Hf", "Si", "Si", "Si", "Hf", "Hf", "Hf", "C", "C", "C", "C", "C", "C", "C", "Si", "Si", "Si", "Si", "Si", "Si", "Si", "C", "C", "C", "C", "C", "C", "C", "Si", "Si", "Si", "Si", "Si", "Si", "Si", "C", "C", "C", "C", "C", "C", "C", "Si", "Si", "Si", "Si", "Si", "Si", "Si", "C", "C", "C", "C", "C", "C", "C", "Si", "Si", "Si", "Si", "Si", "Si", "Si", "C", "C", "C", "C", "C", "C", "C", "Si", "Si", "Si", "Si", "Si", "Si", "Si", "C", "C", "C", "C", "C", "C", "C", "Si", "Si", "Si", "Si", "Si", "Si", "Si", "C", "C", "C", "C", "C", "C", "C", "Si", "Si", "Si", "Si", "Si", "Si", "Si", "C", "C", "C", "C", "C", "C", "C", "Si", "Si", "Si", "Si", "Si", "Si", "Si", "C", "C", "C", "C", "C", "C", "C", "Si", "Si", "Si", "Si", "Si", "Si", "Si", "Hf", "Hf", "Hf", "Si", "Si", "Si", "Hf", "Hf", "Si", "Si", "Si", "Hf", "Hf", "Hf", "Hf", "Hf", "Si", "Si", "Hf", "Hf", "Hf", "Si", "Hf", "Hf", "Si", "Hf", "Si", "Si", "Hf", "Hf", "Hf", "Hf"], "cartesian_positions_angstrom": [[-5.744, -3.762, -14.755], [-4.64, -0.426, -14.754], [-1.928, 4.189, -14.756], [-2.405, 1.452, -14.742], [-4.672, 5.188, -14.737], [-6.771, 1.353, -14.737], [-4.618, 2.665, -13.446], [-1.542, -0.894, -12.458], [-6.912, 3.076, -12.262], [-3.833, 0.47, -12.256], [-3.106, 4.439, -12.256], [-1.518, 2.289, -12.181], [-4.305, -2.459, -12.174], [-6.491, 0.164, -12.175], [-6.154, -1.777, -10.504], [-3.011, 3.546, -10.428], [-6.183, 3.611, -10.431], [-4.654, 0.833, -10.427], [-1.537, 0.859, -10.371], [-3.057, -1.762, -10.368], [-1.563, 6.226, -10.367], [-3.109, 1.741, -9.787], [-6.168, 1.82, -9.786], [-4.572, 4.428, -9.786], [-6.166, -3.547, -9.735], [-1.527, 4.444, -9.731], [-4.617, -0.902, -9.732], [-1.54, -0.89, -9.696], [-3.087, 1.778, -7.893], [-6.147, 1.782, -7.892], [-4.614, 4.431, -7.893], [-1.528, 4.436, -7.859], [-4.624, -0.896, -7.859], [-6.156, -3.543, -7.861], [-1.539, -0.889, -7.835], [-4.615, 2.664, -7.239], [-4.611, -2.67, -7.232], [-1.546, 2.661, -7.232], [-6.152, 0.006, -7.231], [-3.083, 0.002, -7.229], [-3.078, 5.322, -7.229], [-7.687, 2.666, -7.229], [-4.613, -2.666, -5.347], [-6.155, 0.003, -5.346], [-3.08, 0.003, -5.345], [-4.616, 2.664, -5.35], [0.003, -0.0, -5.345], [-1.542, 2.662, -5.347], [-3.08, 5.325, -5.345], [-6.153, -3.553, -4.716], [-1.54, 4.44, -4.716], [-4.616, -0.888, -4.716], [-6.152, 1.777, -4.714], [-1.539, -0.888, -4.717], [-3.079, 1.777, -4.714], [-4.616, 4.438, -4.714], [-6.153, -3.553, -2.831], [-1.538, 4.441, -2.831], [-4.615, -0.888, -2.831], [-6.153, 1.776, -2.831], [-1.538, -0.888, -2.831], [-3.077, 1.776, -2.831], [-4.615, 4.441, -2.831], [-1.538, 0.888, -2.204], [-3.077, 3.553, -2.204], [-6.153, -1.776, -2.204], [-1.538, 6.217, -2.204], [-3.077, -1.776, -2.204], [-4.615, 0.888, -2.204], [-6.153, 3.553, -2.204], [-1.538, 0.888, -0.317], [-3.077, 3.553, -0.317], [-6.153, -1.776, -0.317], [-1.538, 6.217, -0.317], [-3.077, -1.776, -0.317], [-4.615, 0.888, -0.317], [-6.153, 3.553, -0.317], [-4.615, -2.664, 0.314], [-6.153, 0.0, 0.314], [-3.077, 0.0, 0.314], [-4.615, 2.664, 0.314], [0.0, 0.0, 0.314], [-1.538, 2.664, 0.314], [-3.077, 5.329, 0.314], [-4.615, -2.664, 2.206], [-6.153, 0.0, 2.206], [-3.077, 0.0, 2.206], [-4.615, 2.664, 2.206], [0.0, 0.0, 2.206], [-1.538, 2.664, 2.206], [-3.077, 5.329, 2.206], [-1.538, 0.888, 2.831], [-3.077, 3.553, 2.831], [-6.153, -1.776, 2.831], [-1.538, 6.217, 2.831], [-3.077, -1.776, 2.831], [-4.615, 0.888, 2.831], [-6.153, 3.553, 2.831], [-1.536, 0.881, 4.721], [-3.069, 3.554, 4.728], [-6.157, -1.769, 4.728], [-1.542, 6.211, 4.728], [-3.084, -1.773, 4.721], [-4.608, 0.894, 4.721], [-6.154, 3.553, 4.722], [-6.159, -3.549, 5.334], [-1.538, 4.441, 5.372], [-4.621, -0.876, 5.347], [-6.153, 1.77, 5.334], [-1.545, -0.899, 5.347], [-3.063, 1.777, 5.347], [-4.61, 4.444, 5.334], [-6.161, -3.548, 7.218], [-6.152, 1.77, 7.218], [-4.609, 4.447, 7.218], [-1.55, -0.907, 7.248], [-4.628, -0.866, 7.248], [-3.053, 1.779, 7.248], [-1.539, 4.442, 7.305], [-1.54, 7.992, 7.812], [-4.617, -2.66, 7.812], [-4.612, 2.666, 7.813], [-3.077, 0.002, 7.867], [-3.094, 5.316, 7.913], [-1.518, 2.658, 7.914], [-6.158, 0.023, 7.914], [-7.694, 2.662, 9.668], [-4.619, -2.661, 9.668], [-4.611, 2.667, 9.671], [-3.078, 0.002, 9.781], [-3.107, 5.308, 9.875], [-6.159, 0.036, 9.875], [-1.507, 2.651, 9.876], [-1.522, -0.861, 10.366], [-4.603, -0.916, 10.366], [-3.108, 1.78, 10.372], [-6.153, 1.891, 10.388], [-6.056, -3.612, 10.391], [-4.716, 4.387, 10.39], [-1.539, 4.442, 10.489], [-3.378, 5.119, 12.559], [-1.204, 2.514, 12.558], [-6.183, 0.372, 12.561], [-0.663, -0.454, 12.609], [-4.668, -1.856, 12.613], [-3.894, 2.316, 12.618], [-6.156, 3.558, 13.224], [-3.072, 0.006, 13.653], [-0.914, 1.305, 15.07], [-3.022, -2.514, 15.072], [-5.278, 1.222, 15.072], [-1.945, 6.462, 15.126], [-3.071, 3.084, 15.126], [-5.735, -1.533, 15.127], [-6.148, 3.559, 16.315], [-3.072, 0.004, 16.43], [-0.588, -0.43, 17.768], [-3.935, 2.371, 17.769], [-3.498, 5.129, 17.772], [-6.11, 0.479, 17.771], [-1.143, 2.403, 17.772], [-4.687, -1.926, 17.771], [-3.07, 0.005, 19.152], [-6.148, 3.558, 19.1], [-2.982, -2.492, 20.468], [-3.107, 3.086, 20.46], [-5.275, 1.177, 20.47], [-0.952, 1.327, 20.469], [-5.721, -1.566, 20.463], [-1.923, 6.49, 20.464], [-6.148, 3.559, 21.764], [-3.07, 0.003, 21.988]]}, "structure_relaxed_in_r2scan": {"lattice_angstrom": [[-1.538, 7.993, 0.0], [-6.153, -5.329, 0.0], [-1.531, 0.929, 37.972]], "species": ["Hf", "Hf", "Hf", "Si", "Si", "Si", "Hf", "Hf", "Si", "Si", "Si", "Hf", "Hf", "Hf", "C", "C", "C", "C", "C", "C", "C", "Si", "Si", "Si", "Si", "Si", "Si", "Si", "C", "C", "C", "C", "C", "C", "C", "Si", "Si", "Si", "Si", "Si", "Si", "Si", "C", "C", "C", "C", "C", "C", "C", "Si", "Si", "Si", "Si", "Si", "Si", "Si", "C", "C", "C", "C", "C", "C", "C", "Si", "Si", "Si", "Si", "Si", "Si", "Si", "C", "C", "C", "C", "C", "C", "C", "Si", "Si", "Si", "Si", "Si", "Si", "Si", "C", "C", "C", "C", "C", "C", "C", "Si", "Si", "Si", "Si", "Si", "Si", "Si", "C", "C", "C", "C", "C", "C", "C", "Si", "Si", "Si", "Si", "Si", "Si", "Si", "C", "C", "C", "C", "C", "C", "C", "Si", "Si", "Si", "Si", "Si", "Si", "Si", "C", "C", "C", "C", "C", "C", "C", "Si", "Si", "Si", "Si", "Si", "Si", "Si", "Hf", "Hf", "Hf", "Si", "Si", "Si", "Hf", "Hf", "Si", "Si", "Si", "Hf", "Hf", "Hf", "Hf", "Hf", "Si", "Si", "Hf", "Hf", "Hf", "Si", "Hf", "Hf", "Si", "Hf", "Si", "Si", "Hf", "Hf", "Hf", "Hf"], "cartesian_positions_angstrom": [[-5.742, -3.778, -14.813], [-4.628, -0.426, -14.812], [-1.92, 4.159, -14.802], [-2.397, 1.42, -14.786], [-4.661, 5.171, -14.781], [-6.775, 1.323, -14.781], [-4.623, 2.658, -13.512], [-1.546, -0.895, -12.429], [-6.89, 3.067, -12.282], [-3.833, 0.496, -12.277], [-3.139, 4.423, -12.284], [-1.51, 2.248, -12.228], [-4.28, -2.441, -12.224], [-6.519, 0.182, -12.222], [-6.154, -1.772, -10.489], [-3.022, 3.56, -10.428], [-6.186, 3.599, -10.429], [-4.638, 0.841, -10.425], [-1.534, 0.866, -10.362], [-3.058, -1.757, -10.363], [-1.563, 6.229, -10.363], [-3.102, 1.754, -9.79], [-6.163, 1.814, -9.79], [-4.579, 4.433, -9.792], [-6.163, -3.544, -9.746], [-1.53, 4.449, -9.746], [-4.614, -0.897, -9.745], [-1.539, -0.886, -9.692], [-3.085, 1.782, -7.888], [-6.146, 1.782, -7.889], [-4.615, 4.433, -7.89], [-1.528, 4.439, -7.86], [-4.624, -0.895, -7.859], [-6.156, -3.54, -7.859], [-1.539, -0.887, -7.834], [-4.615, 2.666, -7.242], [-4.613, -2.666, -7.235], [-1.542, 2.665, -7.235], [-6.152, 0.004, -7.235], [-3.083, 0.004, -7.234], [-3.076, 5.323, -7.235], [-7.686, 2.67, -7.235], [-4.611, -2.665, -5.343], [-6.154, 0.004, -5.343], [-3.079, 0.004, -5.344], [-4.615, 2.665, -5.348], [0.004, 0.001, -5.344], [-1.541, 2.663, -5.343], [-3.078, 5.325, -5.344], [-6.152, -3.552, -4.718], [-1.539, 4.44, -4.718], [-4.616, -0.887, -4.718], [-6.152, 1.778, -4.716], [-1.538, -0.888, -4.72], [-3.078, 1.778, -4.716], [-4.615, 4.439, -4.716], [-6.153, -3.553, -2.831], [-1.538, 4.441, -2.831], [-4.615, -0.888, -2.831], [-6.153, 1.776, -2.831], [-1.538, -0.888, -2.831], [-3.077, 1.776, -2.831], [-4.615, 4.441, -2.831], [-1.538, 0.888, -2.204], [-3.077, 3.553, -2.204], [-6.153, -1.776, -2.204], [-1.538, 6.217, -2.204], [-3.077, -1.776, -2.204], [-4.615, 0.888, -2.204], [-6.153, 3.553, -2.204], [-1.538, 0.888, -0.317], [-3.077, 3.553, -0.317], [-6.153, -1.776, -0.317], [-1.538, 6.217, -0.317], [-3.077, -1.776, -0.317], [-4.615, 0.888, -0.317], [-6.153, 3.553, -0.317], [-4.615, -2.664, 0.314], [-6.153, 0.0, 0.314], [-3.077, 0.0, 0.314], [-4.615, 2.664, 0.314], [0.0, 0.0, 0.314], [-1.538, 2.664, 0.314], [-3.077, 5.329, 0.314], [-4.615, -2.664, 2.206], [-6.153, 0.0, 2.206], [-3.077, 0.0, 2.206], [-4.615, 2.664, 2.206], [0.0, 0.0, 2.206], [-1.538, 2.664, 2.206], [-3.077, 5.329, 2.206], [-1.538, 0.888, 2.831], [-3.077, 3.553, 2.831], [-6.153, -1.776, 2.831], [-1.538, 6.217, 2.831], [-3.077, -1.776, 2.831], [-4.615, 0.888, 2.831], [-6.153, 3.553, 2.831], [-1.538, 0.88, 4.715], [-3.07, 3.55, 4.722], [-6.155, -1.771, 4.722], [-1.542, 6.21, 4.722], [-3.082, -1.775, 4.714], [-4.608, 0.891, 4.714], [-6.153, 3.551, 4.715], [-6.158, -3.551, 5.332], [-1.538, 4.439, 5.367], [-4.616, -0.879, 5.346], [-6.152, 1.768, 5.331], [-1.545, -0.898, 5.348], [-3.065, 1.772, 5.347], [-4.609, 4.442, 5.332], [-6.159, -3.551, 7.208], [-6.152, 1.765, 7.206], [-4.606, 4.442, 7.207], [-1.547, -0.904, 7.243], [-4.618, -0.876, 7.24], [-3.06, 1.77, 7.242], [-1.538, 4.437, 7.293], [-1.534, 7.991, 7.816], [-4.613, -2.67, 7.814], [-4.616, 2.662, 7.816], [-3.075, -0.003, 7.885], [-3.092, 5.318, 7.905], [-1.523, 2.651, 7.904], [-6.149, 0.012, 7.898], [-7.684, 2.666, 9.663], [-4.61, -2.675, 9.66], [-4.622, 2.662, 9.663], [-3.075, -0.003, 9.811], [-3.102, 5.32, 9.855], [-6.141, 0.018, 9.843], [-1.52, 2.641, 9.852], [-1.49, -0.851, 10.397], [-4.604, -0.952, 10.396], [-3.131, 1.794, 10.396], [-6.159, 1.873, 10.389], [-6.052, -3.604, 10.392], [-4.708, 4.375, 10.397], [-1.533, 4.44, 10.483], [-3.372, 5.088, 12.569], [-1.177, 2.515, 12.572], [-6.218, 0.382, 12.594], [-0.683, -0.441, 12.644], [-4.641, -1.847, 12.647], [-3.895, 2.311, 12.641], [-6.152, 3.569, 13.306], [-3.078, 0.022, 13.737], [-0.9, 1.316, 15.106], [-3.04, -2.51, 15.101], [-5.287, 1.254, 15.114], [-1.959, 6.482, 15.16], [-3.066, 3.081, 15.142], [-5.75, -1.499, 15.145], [-6.154, 3.57, 16.355], [-3.076, 0.023, 16.469], [-0.602, -0.415, 17.819], [-3.938, 2.381, 17.805], [-3.481, 5.136, 17.818], [-6.125, 0.494, 17.824], [-1.141, 2.415, 17.818], [-4.685, -1.906, 17.816], [-3.073, 0.025, 19.193], [-6.152, 3.564, 19.135], [-3.001, -2.486, 20.502], [-3.108, 3.092, 20.492], [-5.29, 1.196, 20.504], [-0.945, 1.351, 20.495], [-5.733, -1.546, 20.507], [-1.934, 6.509, 20.509], [-6.156, 3.557, 21.813], [-3.063, 0.01, 22.009]]}}], "notes_on_the_results": {"notes": ["the search could add or remove atoms at the chemical potentials given, as if from a reservoir, and the interface energy includes what that gained; had the two crystals been their only source, with pure elements left over, the same cells would give 1.80 J/m², or less if those elements reacted in turn"]}, "run_times": ["structure search with the learned potential PET-MAD (172 atoms): 511 s on 16 vCPUs (AMD EPYC).", "r²SCAN relaxation in our DFT code (172 atoms): 159 s on 16 vCPUs (AMD EPYC).", "r²SCAN single point in our DFT code (172 atoms): 705 s on 16 vCPUs (AMD EPYC)."]}